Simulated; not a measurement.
{"formula": "CaNiGe", "space_group": "P4/nmm", "property": "Raman spectrum", "method": {"name": "harmonic modes at Γ, from force constants by perturbation theory in r²SCAN", "program": "The DFT code, with our own scripts for the modes and their symmetries", "known_error": "In our tests on 8 metals, half of 23 measured Raman lines were met within 2.1%, but three were 13 to 15% off."}, "notes": ["Only a few kinds of bond are examined in naming a mode's motion, so it may also stretch others.", "The lines' areas aren't calculated.", "The k-points can move a metal's low modes far: in our tests a denser mesh raised one by half in one metal, and made a large imaginary one real in another.", "The remaining notes are on the crystal's structure and ground state.", "A real form can lie above another if it is made at high pressure or temperature. DFT can also misrank two forms, as r²SCAN puts rutile above anatase, and hcp Co above bcc."], "caution": "Some of these results are doubtful; see the notes after them.", "values": {"lines_allowed_by_symmetry": 6, "strongest_line_cm-1": null, "strongest_line_percent_of_area": null, "strongest_line_efficiency_1e-9_per_cm_per_sr": null, "total_efficiency_1e-9_per_cm_per_sr": null, "lines": [{"frequency_cm-1": 75, "symmetry": "Eg", "kinetic_energy_and_motion": "Ni 63%, Ge 37%"}, {"frequency_cm-1": 159, "symmetry": "B1g", "kinetic_energy_and_motion": "Ni 100%"}, {"frequency_cm-1": 162, "symmetry": "Eg", "kinetic_energy_and_motion": "Ca 71%, Ge 16%"}, {"frequency_cm-1": 168, "symmetry": "A1g", "kinetic_energy_and_motion": "Ge 94%"}, {"frequency_cm-1": 206, "symmetry": "A1g", "kinetic_energy_and_motion": "Ca 94%"}, {"frequency_cm-1": 225, "symmetry": "Eg", "kinetic_energy_and_motion": "Ge 48%, Ca 29%, Ni 24%; stretches Ni–Ge"}], "optical_modes_by_where_symmetry_allows_them": {"Raman": "2A1g + B1g + 3Eg", "infrared": "2A2u + 2Eu"}}, "structure": {"origin_choice": 2, "cell": {"a": 4.16, "c": 6.609}, "sites": [["Ca", "2c", 0.25, 0.25, 0.3203], ["Ni", "2a", 0.75, 0.25, 0], ["Ge", "2c", 0.25, 0.25, 0.816]], "relaxed_in": "r²SCAN", "starting_structure": "a calculated one from the Materials Project"}, "ground_state": {"method": "r²SCAN", "program": "dft", "energy_above_hull_meV_per_atom": 22, "magnetic_order": "none"}, "notes_on_the_results": {"notes": ["In r²SCAN the crystal has no gap, so any laser would be in resonance.", "A separate calculation of its harmonic spectrum, by frozen waves, found no imaginary mode at its own wavevectors.", "The remaining notes are on the crystal's structure and ground state.", "The crystal lies 22 meV per atom above another structure of this formula, one from Alexandria in space group P2_1/c."]}, "run_times": {"this_property": ["r²SCAN DFPT Γ-point phonons with their ground state (6 atoms, 720 k-points): 3.3 min on 16 vCPUs (Intel Xeon)."]}}